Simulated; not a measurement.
{"material": "amorphous SiO₂/largely crystalline HfO₂ with an oxide layer of 75% La and 25% Sm", "family": "dipole layers between amorphous silica and largely crystalline hafnia", "design": {"dopant": "La", "codopant": "Sm", "share": 25}, "added_cations_1e14_per_cm2": {"La": 5.44, "Sm": 1.81}, "method": "Learned potentials made this structure. NEP89 quenched the two films, and PET-MAD relaxed them, and then, with every mass set to 25 u, melted the middle of the stack at 5000 K, held it at 3200 K for 4.5 ps, cooled it to 1400 K in 9 ps and then to 100 K, and relaxed it. r²SCAN in our DFT code at 500 eV (PAW, Γ point, dipole correction) then relaxed it for up to 12 steps, towards 0.12 eV/Å. Atoms tagged 0 stayed where the potentials put them, and those tagged 2 moved as one body. The undoped stacks' and crystalline oxides' values were calculated beforehand in our DFT code, with the same PAW files. A threshold shift is the vacuum step of a blank, which is the same stack with a layer of HfO₂, less this stack's. The learned potential is poor for open 4f shells, so it melted Y in place of Sm, and only the DFT relaxation tells the two apart. There Sm is trivalent, with its 4f electrons held in the core, so their levels are left out of the gap.", "check_against_measurements": "This method missed its check: for six elements, differences between mean shifts were 0.32 V off, where 0.25 was allowed and predicting no change gives 0.44. That supports a large change's direction, and not its size. The other quantities are unchecked. No measured shift was compared for Sm.", "limits": "There is no silicon channel, gate metal or fixed charge, and the layer was put at the interface by hand. The potentials have no explicit long-range electrostatics. PET-MAD's energies favour large dipoles more than r²SCAN's do, so it probably exaggerates differences between layers. The slab's free faces can set its gap. The melt's height is fixed by an assumed volume for each oxide, which the added thickness mostly repeats.", "note": "This is one small glass. Its step scatters from glass to glass by 0.6 to 1.2 V, depending on the layer, so only the mean of many is a prediction. A state's shares are as our DFT code divides it among the atoms, and another division would give other shares.", "caution": "Some of these results are doubtful; see the notes after them.", "zero_of_the_shifts": "The blank only adds HfO₂ to HfO₂, which should shift nothing, yet its vacuum step lies 0.26 ± 0.05 V from that of the stack with no layer, for an unknown cause. So the zero of these shifts is unsure by about that much, and those from the blank were mostly more negative than the measured ones.", "threshold_shift_of_all_cells_V": {"mean": -0.629, "standard_error": 0.072, "cells": 127, "mean_from_the_stack_with_no_layer": -0.373}, "r2SCAN": {"vacuum_step_hafnia_less_silica_eV": 0.184, "slab_gap_eV": 3.807, "highest_filled_state_shares": {"O": 0.95, "Si": 0.0, "Hf": 0.04, "Sm": 0.0, "La": 0.0}, "lowest_empty_state_shares": {"O": 0.47, "Si": 0.06, "Hf": 0.04, "Sm": 0.06, "La": 0.37}, "threshold_shift_V": -1.792, "largest_force_left_eV_per_angstrom": 0.119, "dopants": {"La": {"effective_coordination_number": 5.38, "oxygen_bond_angstrom": 2.436, "share_of_its_oxygens_on_Si": 0.56, "share_of_its_oxygens_on_Hf": 0.4}, "Sm": {"effective_coordination_number": 5.13, "oxygen_bond_angstrom": 2.302, "share_of_its_oxygens_on_Si": 0.44, "share_of_its_oxygens_on_Hf": 0.56}}, "Si_O_Si_bridges": 42, "oxygens_on_one_Si": 12, "O_O_bonds": 0}, "structure_from_the_learned_potentials": {"cell_angstrom": [10.5, 10.5, 29.0], "elements": "O O O Si O Si O Si O O O Si Si O Si O Si O O Si O O O Si Si O O O Si Si O Si O Si O Si O Si O Si O O Si O Si O O O O Si O O O O O O O O O O Si O Si O Si O O O O O Si O Hf Hf O Hf O O O O O O Hf O Hf Hf O Hf O Hf O O O O O Hf Hf Hf O O Hf O Hf O O O O Hf Hf O O O Hf O O O Hf O O Hf O O O Hf O O O O O O Hf O Hf O O O Hf O O Hf O O Hf O O O O O Sm La O O O La Sm La O O O O La La O La", "tags": "11101001101000111110100100000011100101010110010010110101001111001000111022211212212212111122111211121212112121212212112221222121211121221212122111111111111111111111", "positions_angstrom": [[2.709, 5.804, 9.826], [3.575, 3.574, 10.71], [4.694, 0.236, 9.676], [3.048, 6.274, 8.304], [5.297, 5.505, 9.611], [3.704, 4.766, 5.839], [3.866, 1.414, 7.349], [3.449, 10.334, 10.597], [9.559, 7.596, 20.105], [5.513, 8.206, 5.224], [10.402, 1.548, 14.565], [8.765, 9.824, 6.157], [5.03, 0.634, 8.166], [2.208, 0.648, 5.4], [3.434, 2.641, 12.05], [3.75, 9.184, 11.696], [5.614, 6.977, 8.897], [8.592, 8.519, 11.466], [8.884, 1.756, 9.512], [8.962, 6.721, 6.348], [7.243, 6.428, 12.304], [8.94, 5.704, 7.628], [10.147, 10.12, 5.312], [4.044, 5.121, 10.604], [7.987, 1.631, 8.143], [7.657, 6.452, 5.378], [0.04, 3.918, 8.785], [5.44, 9.821, 7.275], [5.764, 9.775, 5.668], [8.961, 4.293, 8.424], [1.801, 2.332, 18.29], [7.127, 7.845, 11.549], [0.97, 1.412, 9.148], [3.611, 1.467, 5.749], [2.461, 5.691, 5.236], [7.748, 5.404, 13.508], [8.666, 0.412, 7.347], [9.456, 4.464, 11.275], [1.766, 6.825, 7.483], [0.948, 10.282, 8.978], [6.324, 6.992, 7.422], [8.425, 4.552, 9.968], [4.714, 9.145, 13.043], [6.371, 1.542, 8.216], [6.106, 6.777, 5.816], [0.724, 8.994, 12.258], [8.414, 3.063, 7.494], [5.112, 5.533, 5.413], [2.292, 9.716, 9.685], [1.471, 6.856, 5.874], [6.461, 7.772, 10.037], [10.23, 9.753, 9.921], [4.819, 0.511, 5.072], [6.915, 2.415, 18.355], [8.879, 8.308, 6.753], [8.628, 4.259, 12.676], [3.632, 4.993, 7.46], [3.628, 3.132, 5.426], [2.186, 2.814, 13.101], [10.355, 3.054, 11.171], [9.869, 9.508, 11.522], [6.194, 8.773, 12.51], [1.202, 9.896, 5.819], [1.726, 8.403, 5.339], [9.08, 0.668, 14.06], [1.096, 9.805, 7.423], [4.09, 7.516, 8.502], [7.354, 10.024, 5.34], [10.482, 5.654, 11.562], [3.98, 8.098, 14.045], [10.374, 2.485, 9.648], [10.402, 6.494, 5.606], [4.184, 9.36, 23.494], [9.441, 9.355, 23.506], [5.331, 0.607, 23.928], [3.062, 9.409, 19.749], [4.316, 4.106, 20.124], [0.404, 2.355, 22.109], [4.829, 2.672, 12.764], [5.656, 5.859, 22.109], [5.327, 4.11, 23.923], [7.057, 0.58, 20.23], [4.18, 5.857, 23.493], [8.187, 2.355, 21.923], [5.816, 0.619, 18.466], [1.522, 0.607, 22.391], [9.681, 2.592, 18.016], [0.511, 7.518, 18.682], [1.775, 5.9, 18.327], [8.418, 5.847, 19.775], [0.407, 9.357, 22.11], [8.182, 5.859, 21.922], [1.85, 0.58, 20.271], [1.75, 4.086, 20.19], [7.032, 4.16, 20.261], [1.517, 7.606, 22.387], [5.728, 4.156, 18.7], [3.096, 2.307, 19.852], [7.036, 5.855, 18.258], [2.891, 0.612, 23.866], [2.936, 2.599, 16.557], [0.084, 7.602, 23.921], [3.167, 5.852, 19.788], [5.326, 7.608, 23.924], [4.465, 9.359, 18.144], [5.55, 0.726, 16.412], [8.145, 0.608, 23.884], [5.692, 7.562, 18.492], [4.181, 2.357, 23.496], [9.044, 9.803, 14.954], [2.93, 5.854, 21.904], [1.343, 3.826, 16.319], [1.518, 4.105, 22.388], [2.936, 9.368, 21.906], [9.496, 0.514, 19.592], [5.662, 9.36, 22.114], [8.467, 2.337, 19.698], [4.536, 5.791, 18.177], [2.887, 4.108, 23.862], [9.439, 2.353, 23.505], [0.402, 5.854, 22.105], [1.957, 5.752, 13.943], [8.141, 7.608, 23.879], [6.772, 4.108, 22.405], [0.084, 4.104, 23.923], [6.996, 7.6, 20.194], [2.934, 2.355, 21.905], [4.294, 3.541, 15.497], [2.888, 7.609, 23.856], [7.032, 9.372, 18.245], [8.384, 9.322, 19.768], [7.78, 1.552, 14.077], [9.436, 5.853, 23.504], [9.594, 8.825, 17.834], [8.141, 4.106, 23.879], [8.191, 9.365, 21.923], [0.485, 4.137, 18.466], [0.088, 0.604, 23.926], [1.77, 7.622, 20.296], [6.776, 0.608, 22.408], [9.782, 5.88, 18.119], [5.661, 2.357, 22.115], [6.771, 7.608, 22.406], [1.747, 9.136, 18.182], [4.662, 0.033, 13.861], [4.088, 5.843, 12.026], [9.556, 4.121, 19.996], [8.765, 6.105, 14.563], [4.342, 9.523, 15.971], [0.262, 0.513, 17.645], [5.833, 7.819, 16.351], [2.968, 1.126, 11.456], [9.538, 0.316, 12.457], [0.376, 4.201, 14.27], [5.826, 2.105, 14.559], [1.813, 6.923, 12.034], [4.248, 7.62, 19.945], [6.484, 4.705, 14.211], [2.517, 0.761, 15.824], [4.338, 2.593, 18.098], [4.334, 5.62, 14.447], [1.667, 0.521, 13.589], [4.335, 0.655, 19.859], [8.174, 7.978, 16.091]]}, "structure_after_r2SCAN": {"cell_angstrom": [10.5, 10.5, 29.0], "elements": "O O O Si O Si O Si O O O Si Si O Si O Si O O Si O O O Si Si O O O Si Si O Si O Si O Si O Si O Si O O Si O Si O O O O Si O O O O O O O O O O Si O Si O Si O O O O O Si O Hf Hf O Hf O O O O O O Hf O Hf Hf O Hf O Hf O O O O O Hf Hf Hf O O Hf O Hf O O O O Hf Hf O O O Hf O O O Hf O O Hf O O O Hf O O O O O O Hf O Hf O O O Hf O O Hf O O Hf O O O O O Sm La O O O La Sm La O O O O La La O La", "tags": "11101001101000111110100100000011100101010110010010110101001111001000111022211212212212111122111211121212112121212212112221222121211121221212122111111111111111111111", "positions_angstrom": [[2.727, 5.767, 9.813], [3.597, 3.471, 10.542], [4.71, 0.165, 9.644], [3.048, 6.274, 8.304], [5.304, 5.474, 9.569], [3.704, 4.766, 5.839], [3.866, 1.414, 7.349], [3.435, 10.203, 10.481], [9.455, 7.188, 19.734], [5.513, 8.206, 5.224], [10.387, 1.662, 14.253], [8.765, 9.824, 6.157], [5.03, 0.634, 8.166], [2.208, 0.648, 5.4], [3.487, 2.502, 11.863], [3.785, 8.978, 11.468], [5.601, 6.954, 8.889], [8.545, 8.409, 11.465], [8.873, 1.754, 9.508], [8.962, 6.721, 6.348], [7.145, 6.282, 12.158], [8.94, 5.704, 7.628], [10.147, 10.12, 5.312], [4.061, 5.023, 10.564], [7.987, 1.631, 8.143], [7.657, 6.452, 5.378], [0.04, 3.918, 8.785], [5.44, 9.821, 7.275], [5.764, 9.775, 5.668], [8.961, 4.293, 8.424], [1.646, 1.938, 17.979], [7.072, 7.751, 11.525], [0.936, 1.366, 9.164], [3.611, 1.467, 5.749], [2.461, 5.691, 5.236], [7.616, 5.297, 13.408], [8.666, 0.412, 7.347], [9.427, 4.434, 11.273], [1.766, 6.825, 7.483], [0.905, 10.241, 8.967], [6.324, 6.992, 7.422], [8.424, 4.556, 9.956], [4.592, 8.961, 12.901], [6.371, 1.542, 8.216], [6.106, 6.777, 5.816], [0.704, 8.862, 12.134], [8.414, 3.063, 7.494], [5.112, 5.533, 5.413], [2.252, 9.618, 9.597], [1.471, 6.856, 5.874], [6.427, 7.778, 10.014], [10.164, 9.662, 9.839], [4.819, 0.511, 5.072], [6.78, 1.98, 17.986], [8.879, 8.308, 6.753], [8.556, 4.166, 12.63], [3.632, 4.993, 7.46], [3.628, 3.132, 5.426], [2.288, 2.73, 12.949], [10.336, 3.027, 11.165], [9.837, 9.376, 11.436], [6.151, 8.637, 12.559], [1.202, 9.896, 5.819], [1.726, 8.403, 5.339], [9.128, 0.66, 13.912], [1.096, 9.805, 7.423], [4.09, 7.516, 8.502], [7.354, 10.024, 5.34], [10.469, 5.584, 11.636], [3.77, 7.88, 13.787], [10.365, 2.474, 9.643], [10.402, 6.494, 5.606], [4.06, 8.926, 23.138], [9.316, 8.922, 23.151], [5.206, 0.174, 23.572], [2.94, 8.973, 19.428], [4.198, 3.687, 19.778], [0.28, 1.922, 21.754], [4.934, 2.34, 12.436], [5.532, 5.425, 21.754], [5.202, 3.676, 23.568], [6.941, 0.132, 19.875], [4.056, 5.423, 23.138], [8.062, 1.922, 21.568], [5.684, 0.18, 18.181], [1.398, 0.174, 22.036], [9.535, 2.197, 17.666], [0.407, 7.103, 18.298], [1.666, 5.496, 17.976], [8.3, 5.423, 19.432], [0.283, 8.923, 21.755], [8.058, 5.425, 21.567], [1.721, 0.125, 19.894], [1.63, 3.677, 19.854], [6.912, 3.703, 19.906], [1.392, 7.172, 22.032], [5.603, 3.709, 18.358], [2.962, 1.867, 19.521], [6.891, 5.4, 17.947], [2.766, 0.178, 23.511], [2.771, 2.321, 16.302], [-0.04, 7.168, 23.566], [3.042, 5.406, 19.439], [5.202, 7.174, 23.569], [4.425, 8.925, 17.956], [5.371, 0.219, 16.148], [8.02, 0.174, 23.529], [5.566, 7.089, 18.173], [4.057, 1.923, 23.14], [9.306, 9.873, 14.912], [2.805, 5.42, 21.549], [1.217, 3.559, 16.108], [1.394, 3.672, 22.033], [2.811, 8.934, 21.551], [9.362, 0.093, 19.215], [5.538, 8.926, 21.759], [8.335, 1.92, 19.344], [4.389, 5.338, 17.774], [2.763, 3.675, 23.507], [9.314, 1.919, 23.15], [0.277, 5.42, 21.75], [1.936, 5.691, 13.993], [8.017, 7.174, 23.524], [6.648, 3.674, 22.05], [-0.041, 3.67, 23.568], [6.887, 7.186, 19.837], [2.81, 1.921, 21.55], [4.202, 3.299, 15.366], [2.763, 7.176, 23.501], [6.956, 8.924, 17.852], [8.284, 8.894, 19.426], [7.736, 1.36, 13.955], [9.312, 5.42, 23.149], [9.508, 8.418, 17.454], [8.016, 3.673, 23.524], [8.066, 8.931, 21.568], [0.343, 3.728, 18.17], [-0.036, 0.171, 23.571], [1.636, 7.241, 19.918], [6.652, 0.175, 22.053], [9.673, 5.452, 17.828], [5.536, 1.924, 21.76], [6.647, 7.175, 22.05], [1.758, 8.688, 17.697], [4.359, -0.156, 13.672], [4.09, 5.644, 12.022], [9.422, 3.686, 19.686], [8.58, 6.107, 14.43], [3.844, 9.162, 15.836], [0.116, 0.126, 17.237], [5.539, 7.349, 16.025], [2.911, 1.003, 11.284], [9.54, 0.213, 12.327], [0.333, 4.135, 14.103], [5.699, 1.82, 14.401], [1.921, 6.817, 12.084], [4.132, 7.133, 19.614], [6.377, 4.57, 14.102], [2.284, 0.506, 15.579], [4.196, 2.131, 17.793], [4.324, 5.516, 14.668], [1.595, 0.443, 13.322], [4.213, 0.244, 19.574], [7.956, 8.013, 15.747]]}, "notes_on_the_results": {"known_limit": "Where our DFT code holds a lanthanide's 4f shell in the core, it uses pslibrary's PAW files with an added f projector. That projector was set by agreement with VASP, so a repeat in VASP isn't wholly independent. "}, "run_times": ["melt and quench of 2 cells with the learned potential PET-MAD, 64 runs (164 atoms): 2,258 to 6,462 s each on 4 vCPUs (AMD EPYC, Intel Xeon).", "r²SCAN relaxation in our DFT code, 128 runs (164 atoms): 135 to 974 s each on 16 vCPUs (AMD EPYC, Intel Xeon).", "HSE06 single point in our DFT code, 4 runs (164 atoms): 419 to 680 s each on 16 vCPUs (AMD EPYC, Intel Xeon)."]}